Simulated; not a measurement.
{"formula": "K2PtTeS", "space_group": "Imm2", "property": "electric field gradients and quadrupole couplings", "method": {"name": "r²SCAN+rVV10", "program": "dft", "known_error": "In our tests on 74 crystals, 83 quadrupole couplings of various elements lay typically 10% from the measured ones, and within 25% four times in five, though small ones can be far off."}, "notes": ["The gradients are for atoms at rest. Vzz is the tensor's principal value of largest size. A coupling is the size of eQVzz/h, for the isotope's tabulated quadrupole moment Q (Stone, IAEA, INDC(NDS)-0833, 2021).", "Spin–orbit coupling is left out, which can move the gradients at and beside Pt and Te. In our tests it moved some heavy elements' by next to nothing, and Bi's in Bi₂Se₃ by over half.", "The remaining notes are on the crystal's structure and ground state.", "The gap in r²SCAN+rVV10 is typically 20 to 30% too narrow, by our tests.", "With spin–orbit coupling a gap in r²SCAN+rVV10 is usually too narrow, so it needn't be nearer the real one than the gap without."], "caution": "Some of these results are doubtful; see the notes after them.", "structure": {"cell": {"a": 3.77, "b": 9.847, "c": 7.469}, "sites": [["K", "4d", 0, 0.1945, 0], ["Pt", "2a", 0, 0, 0.4496], ["Te", "2b", 0, 0.5, 0.1914], ["S", "2b", 0, 0.5, 0.748]], "relaxed_in": "r²SCAN+rVV10", "starting_structure": "a calculated one from the Open Quantum Materials Database"}, "values": {"sites": {"K": {"Vzz_1e21_V_per_m2": 1.05, "asymmetry": 0.74, "Vzz_axis": "along a", "isotope": "39K", "quadrupole_coupling_size_MHz": 1.54, "highest_NQR_line_MHz": 0.836}, "Pt": {"Vzz_1e21_V_per_m2": null}, "Te": {"Vzz_1e21_V_per_m2": -35.0, "asymmetry": 0.33}, "S": {"Vzz_1e21_V_per_m2": -9.57, "asymmetry": 0.59, "isotope": "33S", "quadrupole_coupling_size_MHz": 16.1, "highest_NQR_line_MHz": 8.49}}}, "ground_state": {"method": "r²SCAN+rVV10", "program": "dft", "energy_above_hull_meV_per_atom": 43, "magnetic_order": "none"}, "notes_on_the_results": {"notes": ["In 10²¹ V/m², Vzz comes out as −10.1 (asymmetry 0.93) at Pt. That isn't given as a value, since it's what is left of large parts that cancel, on which our codes have disagreed.", "Where the asymmetry is near 1, Vzz's sign and axis say little."]}, "run_times": {"this_property": ["r²SCAN+rVV10 single point with electric field gradients (5 atoms, 288 k-points): 31 s on 4 vCPUs (Intel Xeon)."]}}